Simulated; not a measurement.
{"formula": "GaAlSb2", "space_group": "P-4m2", "property": "a dopant's or impurity's charge states, levels and formation energy", "of": {"defect": "Sr on Al's site"}, "series": ["Guests on Al's site in GaAlSb2 (P-4m2)", "Sr on Al's site in different crystals"], "results": {"r²SCAN+rVV10": {"method": {"name": "r²SCAN+rVV10 supercell at one k-point, searched from several starting structures in PBEsol, corrected for its size, and set against HSE06's band edges, with the energies of the states that are stable or nearly so from a larger supercell of 96 atoms at four k-points", "program": "VASP 6.6.1 for the supercells and the alignment of the band edges, and our DFT code for the host's permittivities, gap in HSE06 and competing phases, with our own scripts for the search, the relaxations and the size correction", "known_error": "As it's run here, 23 levels of single acceptors were 0.20 eV from measured ones on average, or 48% of their mean depth, and mostly too deep. It gave no value for 1 more, which may be the harder ones. The tests of the method as it's run here weren't blind: the calculation, and our rules for which values count, were refined after results on those cases had been seen, though nothing was fitted to them. With earlier builds and no larger supercell, a blind test missed our pass mark on 15 acceptors, whose depths were 0.20 eV from measured ones on average (75% of the mean depth), and mostly too large. Formation energies were checked only for 8 interstitial 3d metals in Si, and were 0.43 eV (16%) from measured ones on average, and mostly too low.", "formation_energies": "They are VASP's, all shifted by under 0.01 eV, which is our DFT code's difference from it on single points at a charge of −1, each with its own elements. That is because VASP's PAW files here are lighter."}, "values": {"host_band_gap_in_HSE06_eV": 1.09, "stable_charges": [0, -1], "further_charges_may_be_stable": true, "transition_levels": [{"charges": "0/-1", "above_valence_band_eV": 0.11, "below_conduction_band_eV": 0.99}], "formation_energy_with_fermi_level_at_valence_band_top_eV": {"0": 3.04, "-1": 3.15}, "formation_energy_with_fermi_level_in_mid_gap_eV": 2.6, "growth_for_these_energies": {"favours_the_defect": "most", "chemical_potentials_from_elements_at_0_K_eV": {"Sr": -2.3, "Al": -0.42}, "in_equilibrium_with": ["solid AlSb from the Materials Project", "solid Sr₂Sb₃ from the Materials Project", "solid Sr₅Al₂Sb₆ from the Materials Project"]}, "unpaired_electrons": {"0": 1, "-1": 0}}, "bader_charges": {"method": "Bader's partition of r²SCAN+rVV10's density in our DFT code, on VASP's structures and spins, in units of e. They are usually much smaller than formal charges.", "by_the_cell's_charge": {"0": {"guest": 1.39, "atom_that_it_replaces": 1.84, "nearest_neighbours": [{"element": "Ga", "count": 1, "mean_charge": 0.3, "in_the_perfect_crystal": 0.4}, {"element": "Sb", "count": 4, "mean_charge": -0.98, "in_the_perfect_crystal": -1.12}]}, "−1": {"guest": 1.39, "atom_that_it_replaces": 1.84, "nearest_neighbours": [{"element": "Ga", "count": 1, "mean_charge": 0.29, "in_the_perfect_crystal": 0.4}, {"element": "Al", "count": 1, "mean_charge": 1.72, "in_the_perfect_crystal": 1.84}, {"element": "Sb", "count": 4, "mean_charge": -1.01, "in_the_perfect_crystal": -1.12}]}}}, "second_code": {"method": "Our DFT code repeated the stable states in r²SCAN+rVV10 as single points on VASP's structures and spins, with its own PAW files and its own energies of the elements. It then searched each for a lower electronic state, with the spin free and the atoms held. The structures, the band edges, any change in a larger supercell and any hydrogen-like estimate are taken from the first calculation, so those aren't checked.", "levels_above_valence_band": {"(0/−1)": {"VASP_eV": 0.11, "dft_eV": 0.11, "difference_as_percent_of_the_gap": 0.5}}, "formation_energy_from_the_elements_in_mid_gap": {"VASP_eV": 0.72, "dft_eV": 0.72, "difference_as_percent": 0.3}, "search_by_charge": {"0": "It found no state more than 0.05 eV lower.", "−1": "It found no state more than 0.05 eV lower."}}}, "HSE06": {"method": {"name": "HSE06 supercell at one k-point, with the atoms relaxed from where r²SCAN+rVV10 left them after a search in PBEsol, and corrected for its size, with r²SCAN+rVV10's changes of energy in a larger supercell of 96 atoms at four k-points", "program": "Our DFT code, after the semilocal runs in VASP 6.6.1, with our own scripts for the search, the relaxations and the size correction", "known_error": "As it's run here, 22 levels of single acceptors were 0.12 eV from measured ones on average, or 29% of their mean depth. It gave no value for 2 more, which may be the harder ones. The tests of the method as it's run here weren't blind: the calculation, and our rules for which values count, were refined after results on those cases had been seen, though nothing was fitted to them."}, "values": {"host_band_gap_eV": 1.09, "stable_charges": [0, -1], "further_charges_may_be_stable": true, "transition_levels": [{"charges": "0/-1", "above_valence_band_eV": 0.2, "below_conduction_band_eV": 0.89, "doubt": "Its hole may be widely spread, which in so small a cell makes it too deep"}]}}, "DD-RSH-CAM": {"method": {"name": "DD-RSH-CAM supercell at one k-point, with the atoms relaxed from where r²SCAN+rVV10 left them after a search in PBEsol, and corrected for its size, with r²SCAN+rVV10's changes of energy in a larger supercell of 96 atoms at four k-points", "program": "Our DFT code, after the semilocal runs in VASP 6.6.1, with our own scripts for the search, the relaxations and the size correction", "known_error": "As it's run here, 20 levels of single acceptors were 0.53 eV from measured ones on average, or 122% of their mean depth, and mostly too deep. We count that as a miss. It gave no value for 4 more, which may be the harder ones. The tests of the method as it's run here weren't blind: the calculation, and our rules for which values count, were refined after results on those cases had been seen, though nothing was fitted to them."}, "values": {"host_band_gap_eV": 1.16, "stable_charges": [0, -1], "further_charges_may_be_stable": true, "transition_levels": [{"charges": "0/-1", "above_valence_band_eV": 0.23, "below_conduction_band_eV": 0.94, "doubt": "Its hole may be widely spread, which in so small a cell makes it too deep"}]}}}, "formation_energy_from_the_elements_in_mid_gap": {"about": "The guest comes from its element at 0 K, and any atom that it replaces returns to its own, so no compound limits their chemical potentials. The Fermi level is in the middle of HSE06's gap, and each method has its own lowest charge there. The elements have r²SCAN's structures and magnetic orders in each method, but for weak moments and moves worth under 0.05 eV, and any change that r²SCAN found in a larger supercell is added in each. Unless it's noted otherwise, the r²SCAN and rev-vdW-DF2 values are VASP's, shifted by our DFT code's difference from it on single points in r²SCAN. The HSE06 value comes from the same code and supercells as its levels, with no dispersion forces. The rev-vdW-DF2 value comes from single points in VASP on r²SCAN's structures and spins, at each charge within 0.5 eV of the lowest in r²SCAN. HSE06's and rev-vdW-DF2's formation energies haven't been checked against measurements.", "r²SCAN+rVV10": {"program": "VASP, shifted towards our DFT code", "charge": -1, "energy_eV": 0.72}, "HSE06": {"program": "our DFT code", "charge": -1, "energy_eV": 0.92, "by_charge_with_fermi_level_at_valence_band_top_eV": {"0": 1.26, "−1": 1.47}}, "rev-vdW-DF2": {"program": "VASP, shifted towards our DFT code", "charge": -1}}, "explaining_quantities": {"about": "These are for the first supercell, and the charges that came out stable, except those whose energy is only an estimate. Each functional relaxes from the last one's structure, and stops once it's predicted to gain under 8 meV more (16 in r²SCAN, after its first step), so distances may be a few hundredths of an Å off its own minimum, or still the last one's. One k-point can split bonds that should be equal, by as much as 6% for a soft centre in a narrow gap, and so a splitting of that size doesn't show a real distortion. A guest's move off its site may be false too. Orbitals are Kohn–Sham ones at the supercell's one k-point, which misses the band edges, and count from that functional's own valence-band top with no correction for the cell's charge, so they aren't transition levels. The nearest atoms needn't all be bonded.", "host_band_edges_on_r²SCAN+rVV10's_structure_with_the_mean_potentials_aligned": {"r²SCAN+rVV10": {"valence_band_top_eV": 0.0, "conduction_band_bottom_eV": 0.73}, "HSE06": {"valence_band_top_eV": -0.23, "conduction_band_bottom_eV": 0.86}}, "host_static_permittivity_in_r²SCAN_principal_values": [13.6, 13.6, 13.6], "r²SCAN+rVV10": {"moments_and_shares": "within VASP's atomic spheres", "nearest_atoms_of_the_replaced_atom_Å": {"Sb": [2.66, 2.66, 2.66, 2.66]}, "by_charge": {"0": {"nearest_atoms_Å": {"Sb": [3.05, 3.06, 3.17, 3.22], "Ga": [3.65, 3.76]}, "guest_off_its_site_Å": 0.99, "largest_move_of_a_host_atom_Å": 1.27, "the_cell's_moment_μB": 1, "moment_on_the_guest_μB": 0.03, "highest_filled_orbital": {"eV": 0.01, "percent_on_the_guest": 4}, "lowest_empty_orbital": {"eV": 0.25, "percent_on_the_guest": 5}}, "-1": {"nearest_atoms_Å": {"Sb": [3.1, 3.12, 3.15, 3.18], "Al": [3.61], "Ga": [3.75, 3.8]}, "guest_off_its_site_Å": 1.03, "largest_move_of_a_host_atom_Å": 1.45, "the_cell's_moment_μB": 0, "highest_filled_orbital": {"eV": -0.01, "percent_on_the_guest": 4}, "lowest_empty_orbital": {"eV": 1.38, "percent_on_the_guest": 6}}}}, "HSE06": {"moments_and_shares": "Hirshfeld's and Voronoi's, in our DFT code", "nearest_atoms_of_the_replaced_atom_Å": {"Sb": [2.65, 2.65, 2.66, 2.66]}, "by_charge": {"0": {"nearest_atoms_Å": {"Sb": [3.04, 3.06, 3.14, 3.17], "Ga": [3.72]}, "guest_off_its_site_Å": 0.93, "largest_move_of_a_host_atom_Å": 1.22, "the_cell's_moment_μB": 1, "moment_on_the_guest_μB": 0.06, "highest_filled_orbital": {"eV": -0.02, "percent_on_the_guest": 3}, "lowest_empty_orbital": {"eV": 0.46, "percent_on_the_guest": 5}}, "-1": {"nearest_atoms_Å": {"Sb": [3.1, 3.12, 3.13, 3.14], "Al": [3.65], "Ga": [3.79, 3.83]}, "guest_off_its_site_Å": 0.98, "largest_move_of_a_host_atom_Å": 1.42, "the_cell's_moment_μB": 0, "highest_filled_orbital": {"eV": -0.03, "percent_on_the_guest": 4}, "lowest_empty_orbital": {"eV": 1.76, "percent_on_the_guest": 5}}}}, "DD-RSH-CAM": {"moments_and_shares": "Hirshfeld's and Voronoi's, in our DFT code", "nearest_atoms_of_the_replaced_atom_Å": {"Sb": [2.65, 2.65, 2.65, 2.65]}, "by_charge": {"0": {"nearest_atoms_Å": {"Sb": [3.04, 3.06, 3.14, 3.17], "Ga": [3.7, 3.8]}, "guest_off_its_site_Å": 0.96, "largest_move_of_a_host_atom_Å": 1.25, "the_cell's_moment_μB": 1, "moment_on_the_guest_μB": 0.05, "highest_filled_orbital": {"eV": 0.0, "percent_on_the_guest": 4}, "lowest_empty_orbital": {"eV": 0.53, "percent_on_the_guest": 5}}, "-1": {"nearest_atoms_Å": {"Sb": [3.1, 3.12, 3.12, 3.13], "Al": [3.62], "Ga": [3.77, 3.81]}, "guest_off_its_site_Å": 1.0, "largest_move_of_a_host_atom_Å": 1.45, "the_cell's_moment_μB": 0, "highest_filled_orbital": {"eV": -0.03, "percent_on_the_guest": 4}, "lowest_empty_orbital": {"eV": 1.75, "percent_on_the_guest": 5}}}}}, "structure": {"host": {"relaxed_in": "r²SCAN+rVV10", "relaxed_by": "our DFT code", "cell": {"a": 4.338, "c": 6.129}, "sites": [["Ga", "1a", 0, 0, 0], ["Al", "1c", 0.5, 0.5, 0.5], ["Sb", "2g", 0, 0.5, 0.2487]], "starting_structure": "an ordered model of a disordered alloy, made by putting other elements into a structure from the Materials Project or the Crystallography Open Database and relaxing it with the learned potential PET-OMat"}, "defect_in_r²SCAN+rVV10": {"supercell_vectors_Å": [[-4.338, -8.677, -6.129], [4.338, -8.677, 6.129], [-8.677, 4.338, 6.129]], "the_16_nearest_atoms_from_the_guest_by_charge_Å": {"0": [["Sb", -0.12, -2.94, 0.81], ["Sb", -0.13, 2.72, 1.39], ["Sb", 1.98, -0.51, -2.42], ["Sb", -2.19, -0.51, -2.3], ["Ga", 2.16, 1.78, 2.34], ["Ga", -2.42, 1.73, 2.31], ["Al", -0.09, 3.93, -0.93], ["Ga", 2.05, -2.76, 2.25], ["Al", 4.1, -0.48, -0.85], ["Ga", -2.31, -2.75, 2.23], ["Sb", 2.04, -0.51, 3.69], ["Sb", -2.27, -0.53, 3.71], ["Al", -4.43, -0.5, -0.93], ["Sb", 4.19, 1.69, 0.68], ["Ga", 2.08, 1.61, -3.95], ["Ga", -2.29, 1.59, -3.88]], "-1": [["Sb", -0.08, 2.41, 1.95], ["Sb", 2.09, -1.03, -2.08], ["Sb", -2.23, -0.99, -1.99], ["Sb", -0.04, -2.95, 1.17], ["Al", -0.07, 3.58, -0.44], ["Ga", 2.18, 1.3, 2.76], ["Ga", -2.34, 1.25, 2.72], ["Al", 4.14, -0.91, -0.42], ["Ga", 2.12, 1.15, -3.54], ["Ga", -2.28, 1.15, -3.48], ["Sb", 2.07, 3.35, -2.02], ["Sb", -2.24, 3.33, -1.94], ["Al", -4.41, -0.96, -0.53], ["Sb", 4.22, 1.26, 1.1], ["Ga", 2.07, -3.17, 2.7], ["Ga", -2.22, -3.15, 2.63]]}}}, "notes": {"on all the methods": ["Charges from +1 to −1 were calculated, in a supercell of 48 atoms whose images lie 11.5 Å apart. There, at one mean-value k-point, away from Γ, VASP relaxed 54 defect structures with PBEsol, and then, with r²SCAN+rVV10, the best at each charge that the defect held. A relaxation stops, often at its first step in the second functional, once it is predicted to gain under 4 meV more in the first or 8 meV in the second (16 after its first step), and that gain is counted. One that runs out of steps may have up to 50 meV left. The size correction (after Kumagai and Oba) uses a static permittivity of 13.6. Of the structures in PBEsol, 36 began from random distortions, at charges of +1, 0 and −1. Where PBEsol left other forms near the best there, the lowest few were relaxed in r²SCAN+rVV10 too. Last, four in PBEsol began from the best structure of a nearby charge. That stage found no clearly lower state that is counted. Since the first supercell's size can decide between close structures, six more of them, at charges of 0 and −1, were relaxed in r²SCAN+rVV10 in a larger one too. No clearly lower state came of that.", "Only the nearest neighbours are listed, so longer bonds may be left out.", "Every value leaves out spin–orbit coupling, which in r²SCAN+rVV10 narrows the host's gap by 0.21 eV (28%).", "The host was relaxed with its symmetry kept. On a coarser k-mesh that both codes took, VASP's gap with the supercell's PAW files differs from our DFT code's in HSE06 by +0.032 eV (+2.9%), and in DD-RSH-CAM by +0.132 eV (+11.2%). The conduction-band bottom is set by our DFT code's gap, so depths below it from VASP's cells would change by as much against VASP's own.", "DD-RSH-CAM's share of exact exchange comes from the electronic permittivity in r²SCAN, and wasn't made self-consistent. Fitted to the screening in the random-phase approximation on r²SCAN's bands, its inverse range is 1.15 Å⁻¹.", "The search can still miss a lower structure. In 91 settled defects of a random sample, twelve further random starting structures at each charge that they held lowered the least energy at some Fermi level by over 0.1 eV in 11, in r²SCAN's first supercell. The median of those falls was 0.4 eV (17% of the gap), and the largest 1.9 eV. Counting unstable charges too, 27 of 424 states fell by over 0.1 eV. This record's values include no such further random structures.", "To scale any error here, 0.1 eV is 9.1% of this crystal's gap in HSE06. The tests and other runs of ours that the methods' notes cite mostly used earlier builds of the programs."], "on r²SCAN+rVV10": ["Aligned by the mean electrostatic potential, HSE06's valence-band top lies 0.23 eV below r²SCAN+rVV10's, and its conduction-band bottom 0.13 eV above r²SCAN+rVV10's, whose gap is 0.73 eV with the supercell's settings. Unless it is said below, a deep level stays put while those edges move, so its depth changes by that edge's shift.", "With r²SCAN+rVV10, VASP also relaxed the states that are stable or nearly so in a larger supercell, of 96 atoms whose images lie 15.0 Å apart, and corrected them likewise. That changed their energies by +0.17 eV at 0 and +0.10 eV at −1. In that cell they and the perfect crystal were last relaxed with four k-points in place of one, which by itself changed their energies by up to 0.01 eV, except that a state with a trapped or a widely spread carrier kept one, and takes that change from a state without it. The results include those changes, while the structures are the first cell's. Any other charge takes the change of the nearest one that was repeated. Counting from the valence-band top, the first cell alone gave (0/−1) at 0.18 eV.", "At a charge of 0 the hole has a wide orbital made of the band's own states, so that hole's energy is counted from the valence-band top, and moves with it from r²SCAN to HSE06.", "At a charge of −1, it has 4 Sb at 3.10 to 3.18 Å, 1 Al at 3.61 Å and 1 Ga at 3.75 Å, where Al had 4 Sb at 2.66 Å, and lies 1.0 Å off the site, and one Sb atom has moved 1.4 Å away from the defect's site. At a charge of 0, with one unpaired electron and 38% of the atoms' spin on two Sb, it has 4 Sb at 3.05 to 3.22 Å and 1 Ga at 3.65 Å, where Al had 4 Sb at 2.66 Å, and lies 1.0 Å off the site, and one Sb atom has moved 1.3 Å away from the defect's site.", "These energies put the crystal 4 meV per atom above its competing phases of other formulas, which is within the functional's error, so it is taken as level with them, which narrows the chemical potentials' range or fixes them.", "These further numbers aren't settled. A state at a charge of +1 isn't counted, since a carrier is too loosely held for this method to be trusted on its energy. If it is counted, then by r²SCAN+rVV10's own states, at +1, 0 and −1, (+1/−1) lies 0.11 eV above the valence-band top. A carrier in a wide orbital is counted from its band edge there, and moves with it from r²SCAN to HSE06. The energy of so spread a hole depends on the cell. At its one k-point, the perfect crystal's highest filled level lies 0.16 eV below the valence-band top.", "The supercell's shape and volume were held, and the strain around this Sr reaches its images, so the formation energies may be too high or too low.", "The chemical potentials rest on energies at 0 K in r²SCAN+rVV10, by our DFT code, of the elements, the host and any competing phases, each relaxed within its symmetry and searched for lower magnetic states in small cells. Those phases were picked from lists of known and predicted crystals by earlier calculations and learned potentials' estimates, so one may have been missed. Unmeasured cells that seem to be only the host with a little of the guest weren't counted."], "on HSE06": ["Our DFT code then relaxed the perfect cell and three of the defect's structures in HSE06, on the same lattice but without dispersion forces. The perfect cell's atoms moved by up to 0.01 Å, which gained 0.00 eV, and the defect's structures were given the same moves beforehand. The valence-band top and the gap of 1.09 eV are HSE06's by our DFT code for the crystal's own cell, whose atoms were relaxed likewise, but on a k-mesh and with its symmetry kept. That hardly changed the gap.", "A carrier is widely spread in the hybrid. In so small a cell such a hole's exchange with itself and the size correction tend to make its level too deep, and it may really be shallow.", "At each structure's end our DFT code searched for a lower electronic state, with the net spin free. The atoms were held in that search, so it can miss a state that is lower only once they have moved. For the states that count it found none more than 0.03 eV lower.", "With r²SCAN+rVV10, VASP also relaxed the states that are stable or nearly so in a larger supercell, of 96 atoms whose images lie 15.0 Å apart, and corrected them likewise. That changed their energies by +0.17 eV at 0 and +0.10 eV at −1. In that cell they and the perfect crystal were last relaxed with four k-points in place of one, which by itself changed their energies by up to 0.01 eV, except that a state with a trapped or a widely spread carrier kept one, and takes that change from a state without it. HSE06 wasn't run in that cell, and its energies at those charges are given the same changes. Any other charge takes the change of the nearest one that was repeated.", "As the Fermi level rises through the gap, the defect's charge goes from 0 to −1. (0/−1) lies 0.20 eV above the valence-band top and 0.89 eV below the conduction-band bottom. No positive state was found to be stable in the gap.", "Counting from the valence-band top, the study from r²SCAN+rVV10's energies, in the same gap, has (0/−1) at 0.11 eV.", "At a charge of −1, it has 4 Sb at 3.10 to 3.14 Å and 1 Al at 3.65 Å, where Al had 4 Sb at 2.66 Å, and lies 1.0 Å off the site, and one Sb atom has moved 1.4 Å away from the defect's site. At a charge of 0, with one unpaired electron, it has 4 Sb at 3.04 to 3.17 Å, where Al had 4 Sb at 2.66 Å, and lies 0.9 Å off the site, and one Sb atom has moved 1.2 Å away from the defect's site.", "The defect's own relaxation in HSE06 gained 0.02 eV at 0 and 0.02 eV at −1. At a charge of 0 a carrier has a wide orbital, which in so small a cell gains up to 0.09 eV too much by exchange with itself, so it may be bound that much less.", "The following capture's numbers are only for information, and aren't settled, since a carrier has a wide orbital, which so small a cell confines. At a charge of 0 the defect can capture an electron from the conduction-band bottom, which frees 0.89 eV. The atoms then move, by 8.3 amu^½ Å in mass-weighted distance, and give 0.19 eV to phonons, so the emission peaks at 0.70 eV. By the forces that set off that motion, the phonons' mean energy is 14 meV, and so the Huang–Rhys factor is 14. That makes the band 0.12 eV wide at half its height in the cold, and 0.24 eV at 300 K. The two states' parabolas cross 0.63 eV up, which is the classical barrier to capture without light. Any error in HSE06's gap passes into these energies.", "These further numbers aren't settled. A state at a charge of +1 isn't counted, since a carrier is held only weakly or loosely, and a distortion that wasn't calculated might trap it. If it is counted, then by HSE06's own states, at +1, 0 and −1, (+1/0) lies 0.16 eV above the valence-band top. The energy of so spread a hole depends on the cell. At its one k-point, the perfect crystal's highest filled level lies 0.19 eV below the valence-band top, and the hole gains up to 0.09 eV by exchange with itself."], "on DD-RSH-CAM": ["Our DFT code then relaxed the perfect cell and three of the defect's structures in DD-RSH-CAM, on the same lattice but without dispersion forces. The perfect cell's atoms moved by up to 0.02 Å, which gained 0.02 eV, and the defect's structures were given the same moves beforehand. The valence-band top and the gap of 1.16 eV are DD-RSH-CAM's by our DFT code for the crystal's own cell, whose atoms were relaxed likewise, but on a k-mesh and with its symmetry kept. That narrowed the gap by 0.01 eV. DD-RSH-CAM's share of exact exchange falls from 100% at short range to 8% at long range, which is the inverse of the crystal's electronic permittivity, and is half way between at 0.4 Å.", "A carrier is widely spread in the hybrid. In so small a cell such a hole's exchange with itself and the size correction tend to make its level too deep, and it may really be shallow.", "At each structure's end our DFT code searched for a lower electronic state, with the net spin free. The atoms were held in that search, so it can miss a state that is lower only once they have moved. For the states that count it found none more than 0.03 eV lower.", "With r²SCAN+rVV10, VASP also relaxed the states that are stable or nearly so in a larger supercell, of 96 atoms whose images lie 15.0 Å apart, and corrected them likewise. That changed their energies by +0.17 eV at 0 and +0.10 eV at −1. In that cell they and the perfect crystal were last relaxed with four k-points in place of one, which by itself changed their energies by up to 0.01 eV, except that a state with a trapped or a widely spread carrier kept one, and takes that change from a state without it. DD-RSH-CAM wasn't run in that cell, and its energies at those charges are given the same changes. Any other charge takes the change of the nearest one that was repeated.", "As the Fermi level rises through the gap, the defect's charge goes from 0 to −1. (0/−1) lies 0.23 eV above the valence-band top and 0.94 eV below the conduction-band bottom. No positive state was found to be stable in the gap.", "Counting from the valence-band top, the study from r²SCAN+rVV10's energies, in HSE06's gap of 1.1 eV, has (0/−1) at 0.11 eV. That puts (0/−1) 0.99 eV below HSE06's conduction-band bottom.", "At a charge of −1, it has 4 Sb at 3.10 to 3.13 Å, 1 Al at 3.62 Å and 1 Ga at 3.77 Å, where Al had 4 Sb at 2.65 Å, and lies 1.0 Å off the site, and one Sb atom has moved 1.4 Å away from the defect's site. At a charge of 0, with one unpaired electron, it has 4 Sb at 3.04 to 3.17 Å and 1 Ga at 3.70 Å, where Al had 4 Sb at 2.65 Å, and lies 1.0 Å off the site, and one Sb atom has moved 1.2 Å away from the defect's site.", "The defect's own relaxation in DD-RSH-CAM gained 0.01 eV at 0 and 0.01 eV at −1. At a charge of 0 a carrier has a wide orbital, which in so small a cell gains up to 0.14 eV too much by exchange with itself, so it may be bound that much less.", "The following capture's numbers are only for information, and aren't settled, since a carrier has a wide orbital, which so small a cell confines. At a charge of 0 the defect can capture an electron from the conduction-band bottom, which frees 0.94 eV. The atoms then move, by 8.6 amu^½ Å in mass-weighted distance, and give 0.20 eV to phonons, so the emission peaks at 0.74 eV. By the forces that set off that motion, the phonons' mean energy is 13 meV, and so the Huang–Rhys factor is 16. That makes the band 0.12 eV wide at half its height in the cold, and 0.24 eV at 300 K. The two states' parabolas cross 0.68 eV up, which is the classical barrier to capture without light. Any error in DD-RSH-CAM's gap passes into these energies.", "These further numbers aren't settled. A state at a charge of +1 isn't counted, since a carrier is held only weakly or loosely, and a distortion that wasn't calculated might trap it. If it is counted, then by DD-RSH-CAM's own states, at +1, 0 and −1, (+1/−1) lies 0.23 eV above the valence-band top. The energy of so spread a hole depends on the cell. At its one k-point, the perfect crystal's highest filled level lies 0.19 eV below the valence-band top, and the hole gains up to 0.14 eV by exchange with itself."]}, "run_times": ["HSE06 single point, with a search for lower states, in our DFT code, 2 runs (48 atoms): 46 to 128 s each on 8 vCPUs (AMD EPYC).", "HSE06 relaxation, with a search for lower states, in our DFT code, 4 runs (48 atoms): 73 to 534 s each on 8 vCPUs (AMD EPYC, Intel Xeon).", "HSE06 band edges of the host in our DFT code (4 atoms): 7 s on 16 vCPUs (AMD EPYC).", "HSE06 relaxation of the host's own cell in our DFT code (4 atoms): 20 s on 8 vCPUs (Intel Xeon).", "HSE06 band edges of the host in our DFT code (4 atoms): 28 s on 8 vCPUs (Intel Xeon).", "DD-RSH-CAM single point, with a search for lower states, in our DFT code, 2 runs (48 atoms): 64 to 149 s each on 8 vCPUs (AMD EPYC).", "DD-RSH-CAM relaxation, with a search for lower states, in our DFT code, 4 runs (48 atoms): 109 to 851 s each on 8 vCPUs (AMD EPYC, Intel Xeon).", "DD-RSH-CAM band edges of the host in our DFT code (4 atoms): 7 s on 16 vCPUs (AMD EPYC).", "DD-RSH-CAM relaxation of the host's own cell in our DFT code (4 atoms): 11 s on 8 vCPUs (AMD EPYC).", "DD-RSH-CAM band edges of the host in our DFT code (4 atoms): 43 s on 8 vCPUs (Intel Xeon).", "HSE06 single point of a reference in our DFT code, 2 runs (1 atoms): 11 to 14 s each on 8 vCPUs (AMD EPYC, Intel Xeon).", "r²SCAN+rVV10 single point, with a search for lower states, in our DFT code, 3 runs (48 atoms): 40 to 51 s each on 8 vCPUs (AMD EPYC).", "r²SCAN+rVV10 single point of a reference in our DFT code, 2 runs (1 atoms): 4 to 6 s each on 8 vCPUs (AMD EPYC)."]}